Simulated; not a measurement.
{"formula": "LiTlNd2Mo4O16", "space_group": "C2/c", "property": "electric field gradients and quadrupole couplings", "method": {"name": "r²SCAN", "program": "our DFT code", "known_error": "In our tests on 74 crystals, 83 quadrupole couplings of various elements lay typically 10% from the measured ones, and within 25% four times in five, though small ones can be far off."}, "notes": ["The gradients are for atoms at rest. Vzz is the tensor's principal value of largest size. A coupling is the size of eQVzz/h, for the isotope's tabulated quadrupole moment Q (Stone, IAEA, INDC(NDS)-0833, 2021). A site's number counts its element's sites in the structure's order.", "Spin–orbit coupling is left out, which can move the gradients at and beside Tl. In our tests it moved some heavy elements' by next to nothing, and Bi's in Bi₂Se₃ by over half.", "We haven't compared a gradient at Tl with measurement, so the known error doesn't cover it.", "Any hyperfine field from the 4f moments of Nd is left out.", "The remaining notes are on the crystal's structure and ground state.", "Nd is calculated as trivalent, with its 4f electrons held in the core, so their moment and levels are left out. Its PAW file is pslibrary's, regenerated with an added f projector that was set by agreement with VASP.", "The gap in r²SCAN is usually too narrow, but the 4f levels that are left out, above all Pr's and Tb's, can really lie inside a wide gap, and make the real one narrower still.", "The ground state's values with spin–orbit coupling are our DFT code's without it, plus the changes that VASP finds in r²SCAN, since our DFT code can't add it with our PAW files that hold 4f electrons in the core."], "caution": "Some of these results are doubtful; see the notes after them.", "structure": {"cell": {"a": 5.331, "b": 12.956, "c": 19.656, "beta": 93.43}, "sites": [["Li", "4e", 0, 0.1848, 0.25], ["Tl", "4e", 0, 0.4649, 0.25], ["Nd", "8f", -0.0001, 0.3536, 0.0337], ["Mo", "8f", 0.0127, 0.2474, 0.6495], ["Mo", "8f", 0.0168, 0.0621, 0.0929], ["O", "8f", 0.1024, 0.0936, 0.3298], ["O", "8f", 0.1263, 0.3635, 0.8296], ["O", "8f", 0.1509, 0.1658, 0.0431], ["O", "8f", 0.1704, 0.2611, 0.5694], ["O", "8f", 0.2222, 0.044, 0.6022], ["O", "8f", 0.231, 0.2119, 0.715], ["O", "8f", 0.235, 0.1561, 0.8651], ["O", "8f", 0.2452, 0.4802, 0.5401]], "relaxed_in": "r²SCAN", "starting_structure": "a calculated one from the Materials Project"}, "values": {"sites": {"Li": {"Vzz_1e21_V_per_m2": 0.156, "asymmetry": 0.34, "Vzz_axis": "at 72° to its shortest bond (to O)", "isotope": "7Li", "quadrupole_coupling_size_MHz": 0.151, "highest_NQR_line_MHz": 0.077}, "Tl": {"Vzz_1e21_V_per_m2": -10.7, "asymmetry": 0.68}, "Nd": {"Vzz_1e21_V_per_m2": null}, "Mo1": {"Vzz_1e21_V_per_m2": -3.89, "asymmetry": 0.72, "isotope": "95Mo", "quadrupole_coupling_size_MHz": 2.07, "highest_NQR_line_MHz": 0.574}, "Mo2": {"Vzz_1e21_V_per_m2": -7.05, "asymmetry": 0.95, "isotope": "95Mo", "quadrupole_coupling_size_MHz": 3.75, "highest_NQR_line_MHz": 1.0}, "O1": {"Vzz_1e21_V_per_m2": 2.06, "asymmetry": 0.48, "isotope": "17O", "quadrupole_coupling_size_MHz": 1.28, "highest_NQR_line_MHz": 0.367}, "O2": {"Vzz_1e21_V_per_m2": -2.08, "asymmetry": 0.98, "isotope": "17O", "quadrupole_coupling_size_MHz": 1.29, "highest_NQR_line_MHz": 0.341}, "O3": {"Vzz_1e21_V_per_m2": 3.64, "asymmetry": 0.3, "isotope": "17O", "quadrupole_coupling_size_MHz": 2.25, "highest_NQR_line_MHz": 0.664}, "O4": {"Vzz_1e21_V_per_m2": 3.31, "asymmetry": 0.34, "isotope": "17O", "quadrupole_coupling_size_MHz": 2.05, "highest_NQR_line_MHz": 0.601}, "O5": {"Vzz_1e21_V_per_m2": 2.78, "asymmetry": 0.9, "isotope": "17O", "quadrupole_coupling_size_MHz": 1.72, "highest_NQR_line_MHz": 0.463}, "O6": {"Vzz_1e21_V_per_m2": 2.01, "asymmetry": 0.55, "isotope": "17O", "quadrupole_coupling_size_MHz": 1.25, "highest_NQR_line_MHz": 0.355}, "O7": {"Vzz_1e21_V_per_m2": 2.54, "asymmetry": 0.97, "isotope": "17O", "quadrupole_coupling_size_MHz": 1.57, "highest_NQR_line_MHz": 0.419}, "O8": {"Vzz_1e21_V_per_m2": 3.24, "asymmetry": 0.8, "isotope": "17O", "quadrupole_coupling_size_MHz": 2.01, "highest_NQR_line_MHz": 0.549}}}, "ground_state": {"method": "r²SCAN", "program": "our DFT code", "energy_above_hull_meV_per_atom": 0, "magnetic_order_without_4f_moments": "none"}, "notes_on_the_results": {"notes": ["In 10²¹ V/m², Vzz comes out as −4.26 (asymmetry 0.39) at Nd. That isn't given as a value, since the 4f electrons are frozen as a round shell, which leaves out their own gradient.", "Where the asymmetry is near 1, Vzz's sign and axis say little."]}, "run_times": {"this_property": ["Our DFT code, r²SCAN single point with electric field gradients (48 atoms, 75 k-points): 37 s on 16 vCPUs (AMD EPYC)."]}}